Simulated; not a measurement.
{"formula": "YbSe4Br6", "space_group": "P-1", "property": "orbital make-up of the electronic states", "method": {"name": "r²SCAN+rVV10, with Löwdin's projections of the states", "program": "our DFT code", "known_error": "In our tests on 61 crystals, our DFT code and VASP agreed within 0.05 eV on a centre and 1 point on a share nine times in ten, but another choice of orbitals often changes a share by 10 to 60% of itself, and typically moves a centre by 0.1 eV, or by 0.3 for an early metal's d and 0.7 for a metal's p."}, "notes": ["Our DFT code projects the states on free atoms' orbitals, made orthogonal by Löwdin's method, and our own script averages over energy, so counts and shares are approximate.", "A shell's centre is the mean energy of the middle 80% of its filled states, over all its element's atoms, and its marks are the means around their 10% and 90% points. Its count includes its share of the bonds, so a formally empty shell has one too.", "Energies are from the Fermi level, and states are counted down to −12 eV, or −17 for Yb 5d, Se 4p and Br 4p. A shell may have gaps between its marks, so its centre is a mean and needn't be a level. Weight in a distant band can pull a mark far out, and the centre too.", "Densities of states are of both spins, and are converged to about 5%, except beside narrow peaks and in dips. Those at the Fermi level are averaged over about 0.1 eV, so beside a steep edge they take in its tail.", "The rest of the states lies in shells that aren't named, such as most elements' outer s, or in no orbital, as between the atoms. Most metals' empty p shells aren't projected on, so their neighbours' counts and shares take in part of that weight.", "The d shell of Yb is wide enough to take in part of the neighbours' states, so its weight in the filled states and at the Fermi level can be too high.", "These states are calculated without spin–orbit coupling, which would split Br 4p, Se 4p and Yb 4f.", "The remaining notes are on the crystal's structure and ground state.", "r²SCAN binds trivalent Yb too weakly, by about 0.6 eV for each Yb atom beyond its usual error, and divalent YbCl₂ by 0.4, in our tests against measurement. It also puts Yb's filled 4f levels too high, which narrows the gap of a compound of divalent Yb or closes it.", "r²SCAN+rVV10 can give a metal moments that are too large, or that the real one lacks, and can choose the wrong order."], "caution": "The crystal's structure or ground state is in some doubt; see the notes after the results.", "values": {"filled_shells": {"Yb 5d": {"electrons_per_atom": 1.8, "centre_eV": null, "lower_mark_eV": null, "upper_mark_eV": -1.7}, "Yb 4f": {"electrons_per_atom": 13.4, "centre_eV": -1.38, "lower_mark_eV": -2.1, "upper_mark_eV": -0.7}, "Se 4p": {"electrons_per_atom": 3.7, "centre_eV": null, "lower_mark_eV": null, "upper_mark_eV": -1.3}, "Br 4p": {"electrons_per_atom": 5.3, "centre_eV": -2.26, "lower_mark_eV": -3.9, "upper_mark_eV": -1.2}}, "states_at_the_fermi_level_per_eV_per_atom": 0.49, "mean_states_per_eV_per_atom_in_ranges_from_the_fermi_level": {"−1.5 to 0 eV": 0.99, "−0.3 to 0 eV": 0.32, "0 to 0.3 eV": 0.43, "0 to 1.5 eV": 0.24}, "shares_at_the_fermi_level_percent": {"Yb 4f": 60, "Br 4p": 22, "Se 4p": 16, "Yb 5d": 1, "the rest": 1}, "states_at_the_fermi_level_per_eV_per_atom_of_its_element": {"Yb 5d": 0.039, "Yb 4f": 3.18, "Se 4p": 0.22, "Br 4p": 0.2}}, "structure": {"cell": {"a": 6.921, "b": 7.005, "c": 8.433, "alpha": 82.32, "beta": 53.41, "gamma": 88.8}, "sites": [["Yb", "1a", 0, 0, 0], ["Se", "2i", 0.0708, 0.5353, 0.6536], ["Se", "2i", 0.2468, 0.6337, 0.308], ["Br", "2i", 0.158, 0.1246, 0.2087], ["Br", "2i", 0.2647, 0.681, 0.9252], ["Br", "2i", 0.3827, 0.2151, 0.6337]], "relaxed_in": "r²SCAN+rVV10", "starting_structure": "a calculated one from the Alexandria database"}, "ground_state": {"method": "r²SCAN+rVV10", "program": "our DFT code", "energy_above_hull_meV_per_atom": 47, "magnetic_order": "ferrimagnetic", "kind_of_order_is_decided_in_this_method": false}, "notes_on_the_results": {"notes": ["Part of Yb 5d lies far down, among the s bands, which pull its lower mark down to −14.7 eV, and can pull its centre too, which comes out at −5.68 eV, so neither is given as a value.", "Part of Se 4p lies far down, among the s bands, which pull its lower mark down to −8.0 eV, and can pull its centre too, which comes out at −4.09 eV, so neither is given as a value.", "Within 1.5 eV of the Fermi level the density of states, per eV and atom and averaged over about 0.1 eV, is highest (2.87) at the lower end of that range. Unaveraged, it is under 0.002, as in a gap or a very light band, from about −0.64 to −0.29 eV.", "The remaining notes are on the crystal's structure and ground state.", "The crystal's relaxation moved far from the starting structure.", "The magnetic order is undecided, since the lowest states are too close to rank with confidence.", "The ground state's Fermi level lies about 0.2 eV above a gap of about 0.4 eV, with 1 electron between them for every 11 atoms.", "With an open 4f shell on Yb, the crystal may really have a gap: in our tests r²SCAN left none in NaYbS₂, to which HSE06 gave 2.2 eV."]}, "run_times": {"this_property": ["Our DFT code, r²SCAN+rVV10 single point with density of states (11 atoms, 180 k-points, 10×10×10 k-mesh for the density of states, spin-polarised): 16 min on 16 vCPUs (Intel Xeon)."]}}